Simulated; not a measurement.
{"formula": "Sr2CuN2", "space_group": "I4/mmm", "property": "band gap", "method": {"name": "HSE06, without phonons or spin–orbit coupling", "program": "dft", "known_error": "In our tests HSE06 left no gap in two magnets that are measured to have one of about 1 eV or more."}, "notes": ["The calculation keeps the crystal's symmetry, so it could miss a gap that needs orbitals or charges to order, or atoms to pair.", "The remaining notes are on the crystal's structure and ground state.", "r²SCAN can give a metal moments that are too large, or that the real one lacks, and can choose the wrong order."], "caution": "The crystal's structure or ground state is in some doubt; see the notes after the results.", "values": {"band_gap_eV": 0.0, "sizes_of_the_largest_moments_within_atomic_spheres_μB": {"N": 0.31, "Cu": 0.23}}, "structure": {"cell": {"a": 3.804, "c": 12.627}, "sites": [["Sr", "4e", 0, 0, 0.3478], ["Cu", "2a", 0, 0, 0], ["N", "4e", 0, 0, 0.1418]], "relaxed_in": "r²SCAN", "starting_structure": "a calculated one from the Materials Project"}, "ground_state": {"method": "r²SCAN", "program": "dft", "energy_above_hull_meV_per_atom": 42, "band_gap_eV": 0.0, "magnetic_order": "antiferromagnetic", "kind_of_order_is_decided_in_this_method": false}, "notes_on_the_results": {"notes": ["The remaining notes are on the crystal's structure and ground state.", "The magnetic order is undecided, since the lowest states are too close to rank with confidence."]}, "run_times": {"this_property": ["HSE06 single point with band energies (10 atoms, 147 k-points, bands at 5 k-points, spin-polarised): 2.8 min on 16 vCPUs (AMD EPYC).", "PBEsol+U single point (10 atoms, 16 k-points, spin-polarised): 4 s on 4 vCPUs (AMD EPYC).", "HSE06 single point (10 atoms, 147 k-points, spin-polarised): 51 s on 16 vCPUs (AMD EPYC).", "Together these used 59 vCPU-minutes."]}}